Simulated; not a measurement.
{"formula": "Th2O(PO4)2", "space_group": "Cmce", "property": "point defect", "of": {"defect": "Th vacancy"}, "method": {"name": "r²SCAN supercell at one k-point, searched from several starting structures in PBEsol, corrected for its size, and set against HSE06's band edges", "program": "VASP 6.6.1, with our DFT code for the band edges and the permittivity, and pydefect 0.10.1 for the correction"}, "notes": ["Charges from +4 to −4 were calculated, in a supercell of 104 atoms whose images lie 11.7 Å apart. There, at one mean-value k-point, away from Γ, VASP relaxed 89 defect structures with PBEsol, and then, with r²SCAN, the best at each charge that the defect held. A relaxation stops, often at its first step in the second functional, once it is predicted to gain under 4 meV more in the first or 8 meV in the second, and that gain is counted. One that runs out of steps may have up to 50 meV left. The size correction (after Kumagai and Oba) uses a static permittivity of 8.7 to 9.6 by axis.", "The band edges are HSE06's, by our DFT code, 7.0 eV apart. Aligned by the mean electrostatic potential, HSE06's valence-band top lies 0.79 eV below r²SCAN's, and its conduction-band bottom 0.38 eV above r²SCAN's, whose gap is 5.78 eV with the supercell's settings. These values leave out spin–orbit coupling, which narrows the ground state's gap by 0.10 eV. Unless it is said below, a deep level stays put while those edges move, so its depth changes by that edge's shift.", "Each charge's spin was chosen at a k-point that splits degenerate levels, and in PBEsol unless another came close there, so a higher one may be the true one. Only the nearest neighbours are listed, so longer bonds may be left out.", "The remaining notes are on the crystal's structure and ground state.", "The gap in r²SCAN is typically 20 to 30% too narrow, by our tests."], "caution": "Some of these results are doubtful; see the notes after them.", "values": {"stable_charges": null, "transition_levels": null, "formation_energy_with_fermi_level_at_valence_band_top_eV": null, "formation_energy_with_fermi_level_in_mid_gap_eV": null}, "structure": {"cell": {"a": 7.219, "b": 9.266, "c": 12.915}, "sites": [["Th", "8f", 0, 0.2072, 0.0725], ["P", "8f", 0, 0.1104, 0.3595], ["O", "4a", 0, 0, 0], ["O", "8f", 0, 0.0519, 0.6236], ["O", "8f", 0, 0.1462, 0.2448], ["O", "16g", 0.167, 0.1822, 0.416]], "relaxed_in": "r²SCAN", "starting_structure": "a calculated one from the Materials Project"}, "ground_state": {"method": "r²SCAN", "program": "our DFT code", "energy_above_hull_meV_per_atom": 9, "magnetic_order": "none"}, "notes_on_the_results": {"notes": ["The defect's levels aren't settled, since at a charge of 0 and −2 a run didn't finish or didn't settle.", "The study goes on without counting those runs of the defect, so none of the numbers below is settled. The perfect crystal itself may gain by the distortion that one of the defect's states sets off. As the Fermi level rises through the gap, the defect's charge goes from +2 to +1, then 0, then −1, then −3, then −4. (+2/+1) lies 0.77 eV above the valence-band top and 6.18 eV below the conduction-band bottom. (+1/0) lies 1.55 eV above the valence-band top and 5.40 eV below the conduction-band bottom. (0/−1) lies 2.10 eV above the valence-band top and 4.85 eV below the conduction-band bottom. (−1/−3) isn't settled: it comes out 2.88 eV above the valence-band top and 4.07 eV below the conduction-band bottom, but would move towards the trapped hole's level by as much as that one is too deep, divided by its change of charge. The crossing (−1/−4) doesn't depend on that, and lies 3.10 eV above the valence-band top. (−3/−4) lies 3.55 eV above the valence-band top and 3.40 eV below the conduction-band bottom: its hole traps itself on a single O (one with 1 P neighbour). That comes from the closed shell's own orbital, counted from the band edge, which avoids the self-interaction that spreads such a carrier. This level moves with that edge, so HSE06's shift is no part of its depth.", "At a charge of −4, one O atom nearby moves 5.8 Å, into the empty site, and then has 1 P at 1.58 Å. At a charge of −1, with one unpaired electron and 74% of the atoms' spin on one O, one O atom nearby moves 2.4 Å, and then has 1 O at 1.35 Å. At a charge of 0, with two unpaired electrons and 97% of the atoms' spin on two O, one O atom nearby moves 1.9 Å, into the empty site, and then has 1 O at 1.22 Å. At a charge of +1, with one unpaired electron and 81% of the atoms' spin on two O, one O atom nearby moves 3.2 Å, into the empty site, and then has 1 O at 1.20 Å, while one other O atom moves 1.9 Å. At a charge of +2, one O atom nearby moves 3.0 Å, into the empty site, and then has 1 O at 1.25 Å, while one other O atom moves 2.1 Å. At a charge of −3 the defect has the trapped hole. 69% of its orbital is on one O, with 24% on another O nearby. The first O's bond to P, of 1.47 Å, lengthens by 0.07 Å.", "Formation energy, not settled: 5.08 eV with the Fermi level in mid-gap (5.33 eV at the valence-band top and −8.75 eV at the conduction-band bottom), under the conditions of growth that favour the defect most, with a chemical potential, counted from the element at 0 K, of −10.38 eV for Th, in equilibrium with O₂ gas at 1000 K and 1 bar and solid ThO₂ from the Materials Project. Under the conditions that favour it least, it costs 4.86 eV more. Where the energy is below zero, the defect would form until it had moved the Fermi level. These energies put the crystal 9 meV per atom above its competing phases of other formulas, which is within the functional's error, so it is taken as level with them, which narrows the chemical potentials' range or fixes them.", "At a charge of −3 the defect can capture an electron from the conduction-band bottom, which frees 3.40 eV. Its luminescence isn't settled, since its levels aren't, so these numbers are only for information. The atoms then move, by 9.8 amu^½ Å in mass-weighted distance, and give 1.77 eV to phonons, so the emission peaks at 1.63 eV. Of that relaxation, 0.47 eV is the correction for the cell's size, mostly for the ions' polarisation beyond it. The motion and its forces are only those within the cell. By the forces that set off that motion, the phonons' mean energy is 75 meV, and so the Huang–Rhys factor is 24. That makes the band 0.86 eV wide at half its height in the cold, and 0.91 eV at 300 K. The two states' parabolas cross 0.38 eV up, which is the classical barrier to capture without light. Any error in HSE06's gap passes into these energies.", "At a charge of +4, +2, 0 and −2 at least one starting structure didn't settle, or rearranged the whole cell, and is left out. At a charge of −2 or above, the vacancy's holes can bond the anions around it in many ways. So further starting structures brought those anions together, or moved one towards the empty site. The most promising new structures, if any, were also relaxed in r²SCAN, and count where it finds them clearly lower. A still lower one isn't ruled out. Much of the conduction-band bottom lies on Th, whose 5f levels r²SCAN misplaces, so the defect's levels are less sure than usual.", "These further numbers aren't settled. A state at a charge of +3 isn't counted, since this method can't put a further, loosely held hole on the same footing as the trapped first one. If it is counted, then by r²SCAN's own states, at +4, +3, +2, +1, 0, −1, −2, −3 and −4, without the trapped one, (+3/+2) lies 0.43 eV above the valence-band top."], "on_the_method": {"known_error": "This sort of defect wasn't checked systematically, but donors' levels deeper than 0.1 eV were 0.4 eV from measured ones on average, and anion vacancies' 0.6 eV; formation energies were 0.5 eV off for Schottky and Frenkel pairs, nearly all in halides, and a like calculation of neutral oxygen vacancies was 0.8 eV off."}}, "run_times": {"this_property": ["Our DFT code, r²SCAN single point (26 atoms, 24 k-points): 16 s on 4 vCPUs (Intel Xeon).", "Our DFT code, HSE06 single point (26 atoms, 16 k-points): 49 s on 16 vCPUs (AMD EPYC).", "Our DFT code, r²SCAN single point with band energies (26 atoms, 75 k-points, bands at 4 k-points): 6 s on 16 vCPUs (AMD EPYC).", "Our DFT code, r²SCAN DFPT Γ-point phonons, permittivity and Born charges with their ground state (26 atoms, 24 k-points, further k-points of its own for the field's response): 84 s on 16 vCPUs (Intel Xeon).", "pydefect, finite-size charge corrections, 89 runs: 2 to 10 s each on 4 vCPUs, summing to 4.1 min.", "Its runs, timed or not, include those on the perfect crystal, and any on an element, but not those behind its hull of competing phases."]}}